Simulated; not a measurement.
{"formula": "BaCa3Pd", "space_group": "Pm-3m", "property": "a calculation that gave no result", "of": {"calculation": "the spins' linear response", "settings": {"transition": "Curie", "functional": "r2SCAN"}}, "method": {"name": "the spins' linear response, for the crystal as relaxed in r²SCAN", "program": "dft"}, "notes": ["The remaining notes are on the crystal's structure and ground state.", "r²SCAN can give a metal moments that are too large, or that the real one lacks, and can choose the wrong order."], "structure": {"cell": {"a": 5.804}, "sites": [["Ba", "1a", 0, 0, 0], ["Ca", "3c", 0, 0.5, 0.5], ["Pd", "1b", 0.5, 0.5, 0.5]], "relaxed_in": "r²SCAN", "starting_structure": "a calculated one from the Alexandria database"}, "ground_state": {"method": "r²SCAN", "program": "dft", "energy_above_hull_meV_per_atom": 21, "magnetic_order": "ferromagnetic"}, "notes_on_the_results": {"notes": ["The calculation in r²SCAN gave no ordering temperature. The response couldn't be completed, as happens where a moment dies on the finer mesh or the state is unstable, so there are no values."]}, "run_times": {"this_calculation": ["r²SCAN single point (5 atoms, 5×5×5 k-mesh, spin-polarised, light settings): 7 s on 4 vCPUs (AMD EPYC).", "r²SCAN single point with exchange couplings, stopped by an error (5 atoms, 500 k-points, spin-polarised): 18 s on 16 vCPUs (AMD EPYC).", "Together these used 5.3 vCPU-minutes."]}}